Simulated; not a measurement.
{"formula": "Na2MnH9", "space_group": "P-62m", "property": "relaxed structure and formation energy", "method": {"name": "r²SCAN", "program": "dft", "known_error": "On compounds other than oxides and halides in our tests, it missed measured formation enthalpies by 0.06 eV per atom and volumes by 1.6% on average. Its competing phases and elements may have used any of our builds. Put on one zero, their energies agreed within 0.13 meV per atom in nine of ten, but about one magnetic run in fifty ended in another state."}, "notes": ["A learned potential took the relaxation's first steps, and DFT finished it. No distortion of lower symmetry was looked for, except any that an order of spins or orbitals brings, so the crystal may be unstable against one.", "The hull is built from a list of measured and predicted phases of these elements, in the same method. Most of those were relaxed by a learned potential and then loosely by DFT, which in a few left the potential's cell as it was.", "In our tests the cohesive energies of 22 transition metals missed by 0.4 eV per atom on average, and a compound carries its elements' errors in proportion.", "The formation energy leaves out zero-point energy, which matters with so much hydrogen.", "A label such as Na1 counts that element's sites, in the structure's order.", "The formation energy is relative to bcc Na, antiferromagnetic δ-Mn (lower in r²SCAN than its usual form) and H₂ molecules.", "Our list of phases has no other structure of this formula, so none was compared.", "The gap in r²SCAN is typically 20 to 30% too narrow, by our tests."], "structure": {"cell": {"a": 8.295, "c": 4.863}, "sites": [["Na", "3f", 0.4018, 0, 0], ["Na", "3g", 0.735, 0, 0.5], ["Mn", "1a", 0, 0, 0], ["Mn", "2d", "1/3", "2/3", 0.5], ["H", "3f", 0.8175, 0, 0], ["H", "6i", 0.1332, 0, 0.219], ["H", "6k", 0.1409, 0.4973, 0.5], ["H", "12l", 0.2129, 0.6837, 0.2736]], "relaxed_in": "r²SCAN", "before_relaxation": {"source": "a guess, made by putting other elements into a known structure and scaling its cell", "space_group": "P-62m", "cell": {"a": 8.544, "c": 4.972}, "sites": [["Na", "3f", 0.4087, 0, 0], ["Na", "3g", 0.7377, 0, 0.5], ["Mn", "1a", 0, 0, 0], ["Mn", "2d", "1/3", "2/3", 0.5], ["H", "3f", 0.8259, 0, 0], ["H", "6i", 0.1264, 0, 0.2116], ["H", "6k", 0.1445, 0.5128, 0.5], ["H", "12l", 0.2246, 0.6922, 0.2816]]}}, "values": {"formation_energy_eV_per_atom": -0.136, "energy_above_hull_meV_per_atom": 0, "cohesive_energy_eV_per_atom": 2.34, "band_gap_eV": 4.14, "gap_is_direct": false, "least_direct_gap_eV": 4.18, "density_g_per_cm3": 1.89, "volume_Å3_per_atom": 8.05, "magnetic_order": "none", "dimensions_of_bonding": 3, "is_polar": false, "nearest_neighbours_Å": {"Mn–H": 1.51, "Na–H": 2.29}, "neighbours": {"Na1": "14 H at 2.47 to 2.65 Å", "Na2": "12 H at 2.29 to 2.60 Å", "Mn1 and Mn2": "9 H at 1.51 to 1.54 Å [MnH₉ tricapped trigonal prism]", "H1": "1 Mn at 1.51 Å and 2 Na at 2.53 Å", "H2 and H4": "1 Mn at 1.53 to 1.54 Å and 3 Na at 2.29 to 2.65 Å", "H3": "1 Mn at 1.51 Å and 3 Na (1 at 2.60 and 2 at 2.64 Å)"}, "shortest_distances_of_other_pairs_Å": {"Na–Mn": 3.09, "Na–Na": 3.68}, "lowest_mixture_of_other_formulas": [{"formula": "Na3MnH7", "space_group": "P4_2/mnm", "share_of_atoms": 0.458, "formation_energy_eV_per_atom": -0.199, "structure_is_by_analogy": true}, {"formula": "H2", "share_of_atoms": 0.333}, {"formula": "NaMnH3", "space_group": "R-3m", "share_of_atoms": 0.208, "formation_energy_eV_per_atom": -0.179, "structure_is_from": "Alexandria"}], "energy_above_that_mixture_meV_per_atom": -8}, "notes_on_the_results": {"notes": ["Through its 14 H, Na1 shares faces with 4 Na and 4 Mn, and edges with 8 Na and 1 Mn. Through its 12 H, Na2 shares faces with 4 Na and 4 Mn, edges with 4 Na, and corners with 2 Na. Through its 9 H, Mn1 shares faces with 6 Na, and edges with 3 Na. Through its 9 H, Mn2 shares faces with 9 Na.", "No moments survive from a start with parallel spins.", "The band gap is indirect, from A to H. The least direct gap lies at A."]}, "run_times": {"relaxation_and_ground_state": ["The learned potential PET-OMat, first guess at the structure, which DFT may not use (36 atoms): 13 s on 4 vCPUs (Intel Xeon).", "r²SCAN single point (36 atoms, 45 k-points, spin-polarised): 24 s on 4 vCPUs (Intel Xeon).", "r²SCAN single point (36 atoms, 200 k-points): 15 s on 16 vCPUs (Intel Xeon).", "r²SCAN relaxation (36 atoms, 45 k-points, 7 steps): 10 s on 16 vCPUs (Intel Xeon).", "r²SCAN single point with band energies, 2 runs (36 atoms, 45 k-points): 8 s (bands at 25 k-points) and 14 s (bands at 50 k-points) on 16 vCPUs (Intel Xeon).", "Together these used 15 vCPU-minutes."]}}